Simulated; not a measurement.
{"formula": "LaAuGa", "space_group": "C2/m", "property": "Mössbauer parameters", "of": {"nucleus": "197Au"}, "method": {"name": "r²SCAN", "program": "dft", "known_error": "Those of linear gold(I) were 11 to 38% too small, and those of square-planar gold(III) up to 1.9 mm/s off, most of all where the measured one is near zero."}, "notes": ["Spin–orbit coupling is left out, which can move the gradients at and beside Au. In our tests it moved some heavy elements' by next to nothing, and Bi's in Bi₂Se₃ by over half.", "The line was fitted to shifts from −1.47 to +2.45 mm/s, so one outside that range may be further off."], "structure": {"cell": {"a": 10.813, "b": 4.622, "c": 7.893, "beta": 134.29}, "sites": [["La", "4i", 0.2358, 0, 0.2088], ["Au", "4i", 0.4683, 0, 0.7866], ["Ga", "4i", 0.0442, 0, 0.3882]], "relaxed_in": "r²SCAN", "starting_structure": "a guess, made by putting other elements into another crystal's structure, and relaxing or resizing it with learned potentials"}, "values": {"sites": {"Au": {"isomer_shift_mm_per_s": null, "quadrupole_splitting_mm_per_s": 3.44, "Vzz_1e21_V_per_m2": 31.5, "asymmetry": 0.44, "Vzz_axis": "at 85° to its shortest bond (to Ga)"}}}, "ground_state": {"method": "r²SCAN", "program": "dft", "energy_above_hull_meV_per_atom": 44, "magnetic_order": "none"}, "notes_on_the_results": {"notes": ["The parameters are for atoms at rest. Velocities are for the γ ray of 77.3 keV. The splitting has the sign of eQVzz, for the ground level's tabulated quadrupole moment Q of +547 mb (Stone, IAEA, INDC(NDS)-0833, 2021).", "At Au the isomer shift comes out as +4.81 mm/s.", "By Löwdin's projections in the DFT code, Au's d orbitals hold 9.55 electrons, and dxy + dx²−y² − (dxz + dyz)/2 − dz² is −0.02, with z along the axis of Vzz. These counts move charge from anions to cations, so they compare only between sites with like neighbours, and to about 0.03 electron. A positive imbalance makes Vzz more positive, but uneven p orbitals, which aren't counted, often outweigh it.", "The isomer shift is against a source in Pt, from the density at the nucleus by a straight line that is fitted to the measured shifts of 12 sites. It misses those by nearly a fifth of their range, so the shift isn't given as a value.", "The remaining notes are on the crystal's structure and ground state.", "The crystal lies 44 meV per atom above another structure of this formula, one from Alexandria in space group Imm2."]}, "run_times": {"this_property": ["r²SCAN single point with electric field gradients (6 atoms, 2,916 k-points): 36 s on 16 vCPUs (Intel Xeon).", "r²SCAN single point with electric field gradients on a coarser k-mesh as a check (6 atoms, 1,296 k-points): 49 s on 4 vCPUs (Intel Xeon).", "r²SCAN single point (6 atoms, 672 k-points): 67 s on 4 vCPUs (Intel Xeon).", "Together these used 17 vCPU-minutes."]}}